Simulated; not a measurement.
{"formula": "SrUS3", "space_group": "Pnma", "property": "a calculation that gave no result", "of": {"calculation": "an absorption spectrum", "settings": {"gap": "HSE06", "wavelength": 589, "thickness": 500}}, "method": {"name": "an absorption spectrum, for the crystal as relaxed in r²SCAN", "program": "dft"}, "notes": ["The remaining notes are on the crystal's structure and ground state.", "A partly filled 5f shell has several states in r²SCAN, and a calculation can end in one that is up to 0.1 eV per atom above the lowest, with another gap and another ranking of the magnetic orders.", "The ground state's moments on uranium are the spins alone, without the orbital moments that spin–orbit coupling brings. The real moments on uranium, and their order, may be quite different, or they may vanish.", "The ground state's two gaps alone don't show whether spin–orbit coupling has inverted the bands.", "With spin–orbit coupling a gap in r²SCAN is usually too narrow, unless the bands are inverted, so it needn't be nearer the real one than the gap without.", "r²SCAN can choose the wrong magnetic order, or give one to a crystal that really has none."], "caution": "The crystal's structure or ground state is in some doubt; see the notes after the results.", "structure": {"cell": {"a": 7.559, "b": 4.138, "c": 15.649}, "sites": [["Sr", "4c", 0.1229, 0.25, 0.2066], ["U", "4c", 0.2647, 0.25, 0.9582], ["S", "4c", 0.0125, 0.25, 0.4076], ["S", "4c", 0.1681, 0.25, 0.7923], ["S", "4c", 0.3692, 0.25, 0.554]], "relaxed_in": "r²SCAN", "starting_structure": "a calculated one from the Alexandria database"}, "ground_state": {"method": "r²SCAN", "program": "dft", "energy_above_hull_meV_per_atom": 23, "magnetic_order": "ferromagnetic", "kind_of_order_is_decided_in_this_method": false}, "notes_on_the_results": {"notes": ["The electrons settled in another state when the spectrum was calculated.", "The remaining notes are on the crystal's structure and ground state.", "In r²SCAN, a gap as narrow as this crystal's is often half the real one, or less."]}, "run_times": {"this_calculation": ["r²SCAN single point with independent-particle optics (20 atoms, 80 k-points, 158 empty bands, k·p interpolation between the k-points, spin-polarised): 80 min on 16 vCPUs (Intel Xeon)."]}}